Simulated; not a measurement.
{"formula": "Y3(SeO3)4F", "space_group": "P6_3", "property": "refractive index and optical absorption", "method": {"name": "r²SCAN by independent particles, moved to HSE06's gap, without excitons, local fields, phonons or spin–orbit coupling", "program": "dft", "known_error": "In our tests on 54 crystals with direct gaps over 1.2 eV, it missed the refractive index measured below the gap by 3% on average, while Abbe numbers were about a quarter too high, and absorption near the edge was often only half the measured."}, "notes": ["The onsets share the error of HSE06's gap. In our tests on 19 crystals other than halides to which it gave over 6 eV, HSE06 missed the measured gap, mostly an edge of absorption, by 0.65 eV on average, and was usually too narrow.", "The remaining notes are on the crystal's structure and ground state.", "The gap in r²SCAN is typically 20 to 30% too narrow, by our tests."], "structure": {"cell": {"a": 10.061, "c": 7.198}, "sites": [["Y", "6c", 0.0704, 0.5249, 0], ["Se", "2b", "1/3", "2/3", 0.594], ["Se", "6c", 0.1371, 0.3013, 0.277], ["O", "6c", 0.0879, 0.4423, 0.2959], ["O", "6c", 0.0834, 0.7229, 0.435], ["O", "6c", 0.1315, 0.769, 0.071], ["O", "6c", 0.1607, 0.5454, 0.6988], ["F", "2b", "1/3", "2/3", 0.0298]], "relaxed_in": "r²SCAN", "starting_structure": "a guess, made by putting other elements into another crystal's structure, and relaxing or resizing it with learned potentials"}, "values": {"refractive_index_at_long_wavelengths": 1.78, "electronic_permittivity": 3.18, "refractive_index_at_589_nm": 1.81, "refractive_index_at_589_nm_by_polarisation": {"across c": 1.8, "along c": 1.83}, "birefringence_at_long_wavelengths": 0.027, "birefringence_at_589_nm": 0.028, "abbe_number": 43, "onset_of_direct_absorption_at_1_per_μm_eV": 6.23, "onset_above_band_gap_eV": 0.02, "onset_of_direct_absorption_at_10_per_μm_eV": 6.3, "direct_absorption_at_589_nm_per_μm": 0, "efficiency_of_an_ideal_solar_cell_0.5_μm_thick_by_direct_absorption_percent": 0.0}, "ground_state": {"method": "r²SCAN", "program": "dft", "energy_above_hull_meV_per_atom": 0, "magnetic_order": "none"}, "notes_on_the_results": {"notes": ["Every transition is moved up by 0.99 eV, which makes the least direct gap 6.23 eV, as in HSE06. That is also its band gap, to within 0.02 eV.", "The transition across r²SCAN's least direct gap, at Γ, is weak: its Kane energy 2|p|²/m is 0.07 eV, as a mean over polarisations (0.00 across c and 0.21 along c). That is summed over the 4 transitions within about 0.03 eV of the lowest. The first transition at that point whose mean Kane energy is 1 eV or more lies 0.12 eV higher. But absorption is strong just above that gap, so the transition across the least direct gap doesn't describe the edge.", "Up to 13 eV, the mean ε₂, smoothed by 0.1 eV, has 5 peaks, of which the lowest in energy and the most prominent are 4.0 at 7.7 eV, 3.7 at 8.2 eV, 3.7 at 9.5 eV and 3.5 at 12.2 eV."]}, "run_times": {"this_property": ["HSE06 single point with band energies (40 atoms, 12 k-points, bands at 5 k-points): 90 s on 16 vCPUs (AMD EPYC).", "r²SCAN single point with independent-particle optics (40 atoms, 36 k-points, 336 bands, k·p interpolation between the k-points): 3.6 min on 4 vCPUs (AMD EPYC).", "r²SCAN single point with independent-particle optics (40 atoms, 36 k-points, 1 k-point for the optics, 110 empty bands): 32 s on 16 vCPUs (AMD EPYC).", "Together these used 47 vCPU-minutes."]}}